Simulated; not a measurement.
{"formula": "Ba2ZnGa", "space_group": "P2_1/m", "property": "phonon-limited electrical resistivity", "method": {"name": "An attempt at harmonic phonons and their coupling to the electrons by linear response in r²SCAN, without spin–orbit coupling, and then at the Boltzmann equation, whose result our own script scales to the converged plasma energy", "program": "dft", "known_error": "In our tests it gave 0.35 to 1.6 times the measured resistivities of 37 compounds, and typically 0.85 times."}, "caution": "Some of these results are doubtful; see the notes after them.", "values": {"resistivity_300K_microohm_cm": null}, "structure": {"cell": {"a": 6.114, "b": 4.644, "c": 9.793, "beta": 97.8}, "sites": [["Ba", "2e", 0.2246, 0.25, 0.4202], ["Ba", "2e", 0.73, 0.25, 0.9293], ["Zn", "2e", 0.6924, 0.25, 0.2726], ["Ga", "2e", 0.1927, 0.25, 0.7682]], "relaxed_in": "r²SCAN", "starting_structure": "a calculated one from the Alexandria database"}, "ground_state": {"method": "r²SCAN", "program": "dft", "energy_above_hull_meV_per_atom": 6, "magnetic_order": "ferromagnetic", "kind_of_order_is_decided_in_this_method": false}, "notes_on_the_results": {"notes": ["No value is given. The ground state has moments, which a run in PBEsol didn't keep, and this calculation is of the crystal without them.", "The run's numbers follow all the same. They may be far off.", "The DFT code relaxed the crystal again in r²SCAN, where its volume is 0.3% smaller. Linear response gave its harmonic phonons and their coupling to the electrons, on a mesh that stands for a supercell 12 Å wide. The electrons' smearing of 0.4 eV, with which the phonons were calculated, can hide a weak charge-density wave. For the sums over the Fermi surface, the phonons and their coupling were interpolated onto a much denser mesh.", "By the Boltzmann equation, phonons give a perfect crystal 100 μΩ cm at 300 K, as the inverse of its mean conductivity. Its principal values are 46.3 along b, 203 at 9° to a and 291 at 1° to c.", "Carriers, in r²SCAN: a plasma energy of 2.79 eV, 0.77 states per eV per atom at the Fermi level, and a root mean square speed of 0.36 × 10⁶ m/s. The plasma energy is a root mean square over directions. Its principal values are 1.67 at 7° to c, 1.96 at 15° to a and 4.08 along b.", "Scattering: λ = 0.65, and λ_tr = 0.66 with each collision counted by how much it turns the current. Half of λ_tr comes from phonons under 6.8 meV. The lifetime, by Drude's formula, is 6.30 fs.", "In μΩ cm, the resistivity is 1207 λ_tr over the square of the plasma energy in eV, times 0.99 for how fully 300 K excites the phonons, and times 0.99 for the rest: the current favours the states that scatter least, and the bands change within kT of the Fermi level. With only the temperature and the phonons' excitation changed, as in Ziman's formula, it rises by 0.340% per K at 300 K, and falls to 22.6 μΩ cm at 77 K, where that formula errs high. Half of the resistivity at 77 K comes from phonons under 6.5 meV.", "The mean free path, weighted by the current, is 2.49 nm. That is so short that a real crystal's resistivity would begin to saturate, below this value. A square wire 8 nm wide along b, the best of three directions at right angles, would have 52.5 μΩ cm, if its walls scatter every electron diffusely. Wires in other directions may differ: in our two tests on cubic metals, they gave up to 7% more in NiAl, and about twice as much in ReO₃.", "By Drude's formula, the resistivity is scaled from the plasma energy on the Fermi surface's mesh to the converged one. The mean free path isn't scaled, and its change with the mesh isn't given. With an eighth of the points on the mesh for the Fermi surface, the resistivity comes out within 1%, and the wire's differs by under 1%. The full mesh's density of states is within 3% of the converged one. The phonons' own mesh wasn't refined. The phonons were calculated directly at none of the wavevectors that would double the primitive cell, so an instability there could be missed.", "The remaining notes are on the crystal's structure and ground state.", "Learned potentials relaxed some other structures of this formula and put them higher, and DFT didn't calculate them, so one may still be lower.", "The magnetic order is undecided, since the lowest states are too close to rank with confidence. DFT often gives a metal weak moments that the real one lacks, so this one's may not be real."]}, "run_times": {"this_property": ["r²SCAN single point (8 atoms, 36 k-points): 10 s on 4 vCPUs (Intel Xeon).", "r²SCAN single point (8 atoms, 324 k-points): 12 s on 16 vCPUs (Intel Xeon).", "r²SCAN relaxation (8 atoms, 144 k-points, 4 steps): 11 s on 16 vCPUs (Intel Xeon).", "r²SCAN DFPT electron–phonon coupling with its ground state, Boltzmann resistivity and Eliashberg equations (8 atoms, 243 k-points, 9-point q-mesh, 4,608-point fine k- and q-mesh): 35 min on 60 vCPUs (Intel Xeon).", "Together these used 35 vCPU-hours."]}}